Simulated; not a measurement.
{"formula": "Au4Sn2Sb", "space_group": "P2_1/m", "property": "Mössbauer parameters", "of": {"nucleus": "119Sn"}, "method": {"name": "r²SCAN", "program": "dft", "known_error": "In our tests its isomer shifts missed 27 measured ones by 0.12 mm/s on average, and its splittings were typically a quarter off, and too large for tin(II)."}, "notes": ["The parameters are for atoms at rest. Velocities are for the γ ray of 23.87 keV. The splitting has the sign of eQVzz, for the excited level's tabulated quadrupole moment Q of −132 mb (Stone, IAEA, INDC(NDS)-0833, 2021). A site's number counts its element's sites in the structure's order.", "The isomer shift is against CaSnO₃ or SnO₂, from the density at the nucleus by a straight line that is fitted to the measured shifts of 27 sites. How well it ranks similar crystals hasn't been tested.", "Spin–orbit coupling is left out, which can move the gradients at and beside Au, Sn and Sb. In our tests it moved some heavy elements' by next to nothing, and Bi's in Bi₂Se₃ by over half.", "Where the asymmetry is near 1, the signs and Vzz's axis say little."], "values": {"sites": {"Sn1": {"isomer_shift_mm_per_s": 2.42, "quadrupole_splitting_mm_per_s": -0.99, "Vzz_1e21_V_per_m2": 11.8, "asymmetry": 0.28, "Vzz_axis": "at 86° to its shortest bond (to Au)"}, "Sn2": {"isomer_shift_mm_per_s": 2.57, "quadrupole_splitting_mm_per_s": -0.53, "Vzz_1e21_V_per_m2": 5.74, "asymmetry": 0.84, "Vzz_axis": "at 90° to its shortest bond (to Au)"}}, "mean_isomer_shift_mm_per_s": 2.49}, "structure": {"cell": {"a": 6.459, "b": 5.681, "c": 8.69, "beta": 105.89}, "sites": [["Au", "2e", 0.0249, 0.25, 0.3488], ["Au", "2e", 0.7693, 0.25, 0.9378], ["Au", "4f", 0.3612, 0.5032, 0.808], ["Sn", "2e", 0.218, 0.25, 0.0818], ["Sn", "2e", 0.9487, 0.25, 0.6738], ["Sb", "2e", 0.4349, 0.25, 0.5464]], "relaxed_in": "r²SCAN", "starting_structure": "a calculated one from the Alexandria database"}, "ground_state": {"method": "r²SCAN", "program": "dft", "energy_above_hull_meV_per_atom": 68, "magnetic_order": "none"}, "notes_on_the_results": {"notes": ["By Löwdin's projections, Sn1's valence shell holds 1.73 s and 2.68 p electrons, of which the p orbital along the axis of Vzz holds 0.81 electrons, and the two across it 0.94 each on average; Sn2's valence shell holds 1.74 s and 2.55 p electrons, of which the p orbital along the axis of Vzz holds 0.79 electrons, and the two across it 0.88 each on average. These counts move charge from anions to cations, so they compare only between sites with like neighbours, and to about 0.03 electron. In our tests an imbalance of under 0.2 electron followed the gradient poorly. In a few test crystals an s electron was worth about +3.6 mm/s of shift, and a p electron −0.4."]}, "run_times": {"this_property": ["r²SCAN single point with electric field gradients, 2 runs (14 atoms): 24 s (288 k-points) and 52 s (616 k-points) on 16 vCPUs (Intel Xeon).", "r²SCAN single point (14 atoms, 288 k-points): 40 s on 16 vCPUs (Intel Xeon).", "Together these used 31 vCPU-minutes."]}}